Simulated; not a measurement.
{"formula": "NiAu4Zn5", "space_group": "P4/mmm", "property": "Mössbauer parameters", "of": {"nucleus": "197Au"}, "method": {"name": "r²SCAN", "program": "dft", "known_error": "Those of linear gold(I) were 11 to 38% too small, and those of square-planar gold(III) up to 1.9 mm/s off, most of all where the measured one is near zero."}, "notes": ["Spin–orbit coupling is left out, which can move the gradients at and beside Au. In our tests it moved some heavy elements' by next to nothing, and Bi's in Bi₂Se₃ by over half."], "structure": {"cell": {"a": 3.06, "c": 15.815}, "sites": [["Ni", "1a", 0, 0, 0], ["Au", "2g", 0, 0, 0.1844], ["Au", "2g", 0, 0, 0.3957], ["Zn", "1d", 0.5, 0.5, 0.5], ["Zn", "2h", 0.5, 0.5, 0.0811], ["Zn", "2h", 0.5, 0.5, 0.2901]], "relaxed_in": "r²SCAN", "starting_structure": "a calculated one from the Alexandria database"}, "values": {"sites": {"Au1": {"isomer_shift_mm_per_s": null, "quadrupole_splitting_mm_per_s": -0.34, "Vzz_1e21_V_per_m2": -3.2, "asymmetry": 0, "Vzz_axis": "along c (towards a neighbouring Ni)"}, "Au2": {"isomer_shift_mm_per_s": null, "quadrupole_splitting_mm_per_s": 0.55, "Vzz_1e21_V_per_m2": 5.2, "asymmetry": 0, "Vzz_axis": "along c"}}}, "ground_state": {"method": "r²SCAN", "program": "dft", "energy_above_hull_meV_per_atom": 21, "magnetic_order": "none"}, "notes_on_the_results": {"notes": ["The parameters are for atoms at rest. Velocities are for the γ ray of 77.3 keV. The splitting has the sign of eQVzz, for the ground level's tabulated quadrupole moment Q of +547 mb (Stone, IAEA, INDC(NDS)-0833, 2021). A site's number counts its element's sites in the structure's order.", "At Au1 the isomer shift comes out as +1.96 mm/s.", "At Au2 the isomer shift comes out as +2.01 mm/s.", "By Löwdin's projections in the DFT code, Au1's d orbitals hold 9.78 electrons, and dxy + dx²−y² − (dxz + dyz)/2 − dz² is +0.01, with z along the axis of Vzz; Au2's d orbitals hold 9.79 electrons, and dxy + dx²−y² − (dxz + dyz)/2 − dz² is 0.00, with z along the axis of Vzz. These counts move charge from anions to cations, so they compare only between sites with like neighbours, and to about 0.03 electron. A positive imbalance makes Vzz more positive, but uneven p orbitals, which aren't counted, often outweigh it.", "The isomer shift is against a source in Pt, from the density at the nucleus by a straight line that is fitted to the measured shifts of 12 sites. It misses those by nearly a fifth of their range, so the shift isn't given as a value."]}, "run_times": {"this_property": ["r²SCAN single point with electric field gradients (10 atoms, 2,700 k-points): 2.0 min on 4 vCPUs (Intel Xeon).", "r²SCAN single point with electric field gradients on a coarser k-mesh as a check (10 atoms, 1,350 k-points): 66 s on 4 vCPUs (Intel Xeon).", "r²SCAN single point (10 atoms, 576 k-points): 49 s on 4 vCPUs (Intel Xeon).", "Together these used 16 vCPU-minutes."]}}